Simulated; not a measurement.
{"formula": "Cs3Re3S4I4", "space_group": "Fm-3m", "property": "band gap under pressure", "method": {"name": "r²SCAN+rVV10, from cells of slightly less and more volume with the shape and atoms relaxed, at 0 K", "program": "dft", "known_error": "In our tests of r²SCAN on nine mostly stiff crystals without moments, the gap's dE/d ln V was on average 1.0 eV from the measured one and its dE/dP 7 meV per GPa, though a soft crystal's error per GPa can be many times that."}, "notes": ["The slopes leave out spin–orbit coupling, which can change them.", "The remaining notes are on the crystal's structure and ground state.", "The gap in r²SCAN+rVV10 is typically 20 to 30% too narrow, by our tests.", "With spin–orbit coupling a gap in r²SCAN+rVV10 is usually too narrow, so it needn't be nearer the real one than the gap without."], "caution": "Some of these results are doubtful; see the notes after them.", "structure": {"cell": {"a": 15.795}, "sites": [["Cs", "24d", 0, 0.25, 0.25], ["Re", "24e", 0.1159, 0, 0], ["S", "32f", 0.1076, 0.1076, 0.1076], ["I", "8c", 0.25, 0.25, 0.25], ["I", "24e", 0.2928, 0, 0]], "relaxed_in": "r²SCAN+rVV10", "starting_structure": "a measured one from the Crystallography Open Database"}, "values": {"gap_slope_with_pressure_meV_per_GPa": -152, "gap_slope_with_log_volume_eV": 1.9, "least_direct_gap_slope_with_log_volume_eV": null, "hydrostatic_bulk_modulus_GPa": 12.5}, "ground_state": {"method": "r²SCAN+rVV10", "program": "dft", "energy_above_hull_meV_per_atom": 0, "band_gap_eV": 2.68, "band_gap_with_spin_orbit_eV": 2.38, "magnetic_order": "none"}, "notes_on_the_results": {"notes": ["With 2% less and more volume (steps of 0.02 in ln V), and the shape and atoms relaxed, the pressure changes by +0.27 and −0.23 GPa, which is a bulk modulus of 12.5 GPa.", "The r²SCAN+rVV10 gap changes by −39 meV when squeezed and by +37 meV when stretched, so dE/d ln V is 1.90 eV and dE/dP is −151.9 meV per GPa.", "The least direct gap changes by −18 meV when squeezed and by +10 meV when stretched. Those make no single slope. The squeezed side alone gives a dE/d ln V of 0.88 eV and the stretched side 0.48, and neither counts as a result.", "The remaining notes are on the crystal's structure and ground state.", "The ground state's band edges weren't searched for again with spin–orbit coupling, so its gap with that may be too wide."]}, "run_times": {"this_property": ["r²SCAN+rVV10 relaxation in a fixed cell, 3 runs (28 atoms, 4×4×4 k-mesh): from 14 s (1 step) to 35 s (4 steps) on 16 vCPUs (AMD EPYC), summing to 82 s.", "r²SCAN+rVV10 single point with band energies, 3 runs (28 atoms, 2×2×2 k-mesh, bands at 16 k-points): 18 to 19 s each on 16 vCPUs (AMD EPYC), summing to 55 s.", "Together these used 37 vCPU-minutes."]}}